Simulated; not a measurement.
{"formula": "LaYMg17", "space_group": "R3m", "property": "orbital make-up of the electronic states", "method": {"name": "r²SCAN, with Löwdin's projections of the states", "program": "our DFT code", "known_error": "In our tests on 61 crystals, our DFT code and VASP agreed within 0.05 eV on a centre and 1 point on a share nine times in ten, but another choice of orbitals often changes a share by 10 to 60% of itself, and typically moves a centre by 0.1 eV, or by 0.3 for an early metal's d and 0.7 for a metal's p."}, "notes": ["Our DFT code projects the states on free atoms' orbitals, made orthogonal by Löwdin's method, and our own script averages over energy, so counts and shares are approximate.", "A shell's centre is the mean energy of the middle 80% of its filled states, over all its element's atoms, and its marks are the means around their 10% and 90% points. Its count includes its share of the bonds, so a formally empty shell has one too.", "Energies are from the Fermi level, and states are counted down to −12 eV, or −17 for La 5d and Y 4d. A shell may have gaps between its marks, so its centre is a mean and needn't be a level. Weight in a distant band can pull a mark far out, and the centre too.", "Densities of states are of both spins, and are converged to about 5%, except beside narrow peaks and in dips. Those at the Fermi level are averaged over about 0.1 eV, so beside a steep edge they take in its tail.", "The d shells of La and Y are wide enough to take in part of the neighbours' states, so their weight in the filled states and at the Fermi level can be too high.", "The f shell of La is empty in the free atom, so its count is mixed in from other states, and its weight in the filled states and at the Fermi level depends much on the projection."], "caution": "Some of these results are doubtful; see the notes after them.", "structure": {"cell": {"a": 10.257, "c": 15.218}, "sites": [["La", "3a", 0, 0, 0.0009], ["Y", "3a", 0, 0, 0.339], ["Mg", "3a", 0, 0, 0.5683], ["Mg", "3a", 0, 0, 0.7662], ["Mg", "9b", 0.1661, 0.8339, 0.1532], ["Mg", "9b", 0.1681, 0.8319, 0.5026], ["Mg", "9b", 0.1727, 0.8273, 0.8491], ["Mg", "18c", 0.0331, 0.3644, 0.335]], "relaxed_in": "r²SCAN", "starting_structure": "a calculated one from the Alexandria database"}, "values": {"filled_shells": {"La 5d": {"electrons_per_atom": 3.1, "centre_eV": -1.17, "lower_mark_eV": -3.3, "upper_mark_eV": -0.2}, "La 4f": {"electrons_per_atom": 0.1, "centre_eV": -0.81, "lower_mark_eV": -2.5, "upper_mark_eV": -0.1}, "Y 4d": {"electrons_per_atom": 2.7, "centre_eV": -1.09, "lower_mark_eV": -3.1, "upper_mark_eV": -0.2}}, "states_at_the_fermi_level_per_eV_per_atom": 0.4, "mean_states_per_eV_per_atom_in_ranges_from_the_fermi_level": {"−1.5 to 0 eV": 0.52, "−0.3 to 0 eV": 0.51, "0 to 0.3 eV": 0.32, "0 to 1.5 eV": 0.52}, "shares_at_the_fermi_level_percent": {"Y 4d": 17, "La 5d": 16, "La 4f": 1, "the rest": 66}, "states_at_the_fermi_level_per_eV_per_atom_of_its_element": {"La 5d": 1.2, "La 4f": 0.089, "Y 4d": 1.28}}, "ground_state": {"method": "r²SCAN", "program": "our DFT code", "energy_above_hull_meV_per_atom": 9, "magnetic_order": "none"}, "notes_on_the_results": {"notes": ["Within 1.5 eV of the Fermi level the density of states, per eV and atom and averaged over about 0.1 eV, is highest (1.15) at the upper end of that range. Within 1.5 eV of the Fermi level it is lowest (0.29) at +0.15 eV.", "The rest of the states lies in shells that aren't named, such as most elements' outer s, or in no orbital, as between the atoms. At the Fermi level it is so large that the named shells are a poor description. Most metals' empty p shells aren't projected on, so their neighbours' counts and shares take in part of that weight."]}, "run_times": {"this_property": ["Our DFT code, r²SCAN single point with density of states (19 atoms, 5×5×5 k-mesh, 9×9×9 k-mesh for the density of states): 63 s on 16 vCPUs (AMD EPYC)."]}}